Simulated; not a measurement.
{"property": "core-level binding energies and their shifts (XPS)", "surface": "bare TiN(100)", "species": "benzaldehyde (benzaldehyde), adsorbed whole. Its O is bonded to 1 Ti of the surface; 4 of its C are each bonded to 1 Ti of the surface.", "structure_from": "r²SCAN+rVV10 in our DFT code relaxed it, after a search with a learned potential. It's the lowest structure found in which the adsorbate stays whole, and its reactions, which may lead lower, weren't searched for. In that functional it lies at -2.34 eV from the clean slab and the free adsorbate.", "series": ["Core levels after adsorption of aldehydes and ketones on bare TiN(100), changing the groups on the carbonyl", "Core levels after adsorption of substituted benzenes on bare TiN(100), changing the substituent", "Core levels after adsorption of benzaldehyde on the metals, nitrides and oxides that meet in selective deposition, changing the surface"], "slab": "The slab was cut from the bulk crystal, with 4 atomic layers. The lowest 2 are held at the bulk's places. Here its cell has 52 Ti, 52 N, O, 7 C and 6 H in all, on 1.16 nm², which makes 0.86 of the added species per nm².", "definition": "A binding energy is the energy that takes one electron out of that atom's core shell, with the other electrons relaxed and the nuclei held, as in the main line of an X-ray photoelectron spectrum (XPS). It counts from the Fermi level. For a shift from a gas, the clean face's work function is added. A shift is this line less the other, so that a positive one is a higher binding energy. Its initial-state part is the change in the depth of the shell's Kohn–Sham level without a hole, and its final-state part is the rest, which is negative where the hole is better screened. Satellites, multiplets and vibrations are left out.", "method": "Plane-wave PAW DFT in VASP 6.6.1, in r²SCAN, RPBE and PBEsol, all on that one structure, with a cutoff of 450 eV, real-space projectors, Gaussian smearing of 0.15 eV, a Γ-centred 3×3 mesh, and the Coulomb kernel cut off across the vacuum. The PAW files are Ti_sv, N_GW, O, C and H. Each energy is the difference of two self-consistent total energies, with and without the hole (ΔSCF). The hole is spherical and has no spin, and the rest of the core is frozen. The runs have no spin. The electron goes to the Fermi level. Our own classical correction, for a charge and its mirror image with the calculated dipole, takes out the repulsion of the hole's periodic images. Charges are Bader's, from critic2, and count the hole's own. They're only a rough guide to a shift, since a hole makes its atom's basin swell, and the border between two atoms of one element moves easily. So a species' gain of Bader electrons overstates what the hole draws from the slab, most of all where its atom is bonded to the surface. A bond here is a distance within about 0.4 Å of the sum of two covalent radii.", "scale": "The calculation gives only differences, so each functional is made to match one measured line of each element, which no shift depends on: O 1s at 539.9 eV in H2O gas (as given by Ozaki et al., 2016); C 1s at 290.84 eV in CH4 gas (as given by Wang and Chong, 2025); Ti 2p3/2 at 453.8 eV from the Fermi level in titanium (as given by the X-Ray Data Booklet); N 1s at 405.52 eV in NH3 gas (as given by Jana and Herbert, 2023).", "known_errors": "Our lab check was on faces of metals, clean and with atoms or small molecules. r²SCAN missed 19 measured shifts of the substrate's own top atoms by 0.07 eV on average, or 20% of their mean size (RPBE by 0.06 eV and PBEsol by 0.06 eV), and by 0.1 at most, and had the right sign in 15 of the 15 of 0.2 eV or more. It missed 34 binding energies by 0.20 eV on average, or 0.05% (RPBE by 0.26 eV and PBEsol by 0.27 eV), and by 0.7 at most. In a change of those from one species or surface to another it missed by 0.29 eV, or 23% of the changes' mean size. That met our own marks. It had no case like this one, with such a species on this sort of substrate, so these values' errors may be larger. The scale of Ti is set in a metallic crystal, and carries over to other materials less well. On such scales r²SCAN's binding energies of gases were off from measurements by -0.1 to +0.1 eV for Sn, -1.2 to -0.3 eV for Ti, -1.1 to -0.3 eV for Cr, +0.3 to +0.4 eV for Fe and +0.2 to +0.9 eV for Co (at most 0.3%), and no other element was tested. A distance between such a line and another element's has that error too, and shifts between like compounds should be surer. On the molecules by which we chose the PAW files, r²SCAN's shifts differed on average from those of all-electron PySCF, whose whole core relaxes, by 0.03 eV for O (2%; 8 molecules; 0.05 eV in the final-state part alone), 0.05 eV for C (1%; 10 molecules; 0.03 eV in the final-state part alone), 0.09 eV for Ti (3%; 3 molecules; 0.10 eV in the final-state part alone) and 0.04 eV for N (1%; 8 molecules; 0.02 eV in the final-state part alone). In tests on Al, Cu or Ru, a line moved by 0.02 eV on average and 0.07 at most with the holes twice as far apart, at the same coverage (6 holes, in PBEsol); by 0.01 eV on average and 0.02 at most with a finer k-mesh (6 holes, in PBEsol); by 0.04 eV on average and 0.14 at most with a cutoff of 600 eV and exact projectors (6 holes, in r²SCAN). At the top of a tall species the holes' distance moved one by 0.11 eV. No thicker slab of a metal was tested. No shift of a surface species from a free molecule was checked against measurements, and such a one also has the error of the face's vacuum level. The lines are for this coverage, and include the field of the species in the other cells. In three PBEsol tests outside metals, a quarter of the coverage moved a line by 0.14 to 0.37 eV, or 14 to 27% of the species' change to the vacuum level. A line also depends on its structure: bonds 0.02 Å shorter moved one molecule's Hf 4f by 0.22 eV.", "substrate": {"about": "Its own lines are of a hole in a supercell of 128 atoms of the bulk crystal, at the slab's calculated lattice. The scales' crystals have lattices of their own, so even a pure metal's line can differ a little from the one that sets its scale.", "binding_energy_eV": {"Ti 2p3/2": {"r²SCAN": 454.73, "RPBE": 454.75, "PBEsol": 454.76}, "N 1s": {"r²SCAN": 397.22, "RPBE": 397.22, "PBEsol": 397.43}}, "clean_face's_work_function_eV": {"r²SCAN": 2.71, "RPBE": 2.63, "PBEsol": 2.91}, "work_function_with_the_species_in_r²SCAN_eV": 3.31}, "lines": [{"line": "O 1s", "atom": "O1", "which_is": "O in benzaldehyde, bonded to C, and to Ti of the surface", "atoms_like_it_with_itself": 1, "bond_lengths_ang": {"C": [1.34], "surface Ti": [1.95]}, "height_over_the_clean_face's_outermost_heavy_atom_ang": 2.0, "binding_energy_eV": {"r²SCAN": 531.06, "RPBE": 530.98, "PBEsol": 531.1}, "shifts": [{"from": "free benzaldehyde's O bonded to C", "eV": {"r²SCAN": -3.63, "RPBE": -3.7, "PBEsol": -3.49}, "initial-state_part_in_r²SCAN_eV": -0.94, "final-state_part_in_r²SCAN_eV": -2.69}], "in_r²SCAN": {"bader_charge_without_and_with_the_hole_e": [-1.19, -0.74], "species'_gain_of_bader_electrons_with_the_hole": 0.59, "correction_for_the_hole's_images_already_included_eV": -0.02}}, {"line": "C 1s", "atom": "C2", "which_is": "C in benzaldehyde, bonded to H, O and C, and to Ti of the surface", "atoms_like_it_with_itself": 1, "bond_lengths_ang": {"H": [1.09], "O": [1.34], "C": [1.4], "surface Ti": [2.54]}, "height_over_the_clean_face's_outermost_heavy_atom_ang": 2.2, "binding_energy_eV": {"r²SCAN": 285.31, "RPBE": 285.22, "PBEsol": 285.31}, "shifts": [{"from": "free benzaldehyde's C bonded to H, O and C", "eV": {"r²SCAN": -5.02, "RPBE": -4.95, "PBEsol": -4.77}, "initial-state_part_in_r²SCAN_eV": -1.71, "final-state_part_in_r²SCAN_eV": -3.31}], "in_r²SCAN": {"bader_charge_without_and_with_the_hole_e": [0.5, -0.61], "species'_gain_of_bader_electrons_with_the_hole": 0.64, "correction_for_the_hole's_images_already_included_eV": -0.02}}, {"line": "C 1s", "atom": "C3", "which_is": "C in benzaldehyde, bonded to H and 2 C, and to Ti of the surface", "atoms_like_it_with_itself": 2, "bond_lengths_ang": {"H": [1.09], "C": [1.42, 1.43], "surface Ti": [2.68]}, "height_over_the_clean_face's_outermost_heavy_atom_ang": 2.5, "binding_energy_eV": {"r²SCAN": 284.15, "RPBE": 284.1, "PBEsol": 284.17}, "shifts": [{"from": "free benzaldehyde's C bonded to H and 2 C (the one at 290.76 eV in r²SCAN, 1.39 and 1.39 Å from its heavy neighbours)", "eV": {"r²SCAN": -3.9, "RPBE": -3.92, "PBEsol": -3.75}, "initial-state_part_in_r²SCAN_eV": -1.32, "final-state_part_in_r²SCAN_eV": -2.58}], "in_r²SCAN": {"bader_charge_without_and_with_the_hole_e": [-0.25, -1.31], "species'_gain_of_bader_electrons_with_the_hole": 0.65, "range_of_the_like_atoms'_initial-state_shifts_from_this_one_eV": [0.0, 0.29], "correction_for_the_hole's_images_already_included_eV": -0.02}}, {"line": "C 1s", "atom": "C4", "which_is": "C in benzaldehyde, bonded to 3 C, and to Ti of the surface", "atoms_like_it_with_itself": 1, "bond_lengths_ang": {"C": [1.4, 1.45, 1.46], "surface Ti": [2.6]}, "height_over_the_clean_face's_outermost_heavy_atom_ang": 2.4, "binding_energy_eV": {"r²SCAN": 285.1, "RPBE": 284.99, "PBEsol": 285.1}, "shifts": [{"from": "free benzaldehyde's C bonded to 3 C", "eV": {"r²SCAN": -2.98, "RPBE": -3.05, "PBEsol": -2.89}, "initial-state_part_in_r²SCAN_eV": -0.55, "final-state_part_in_r²SCAN_eV": -2.43}], "in_r²SCAN": {"bader_charge_without_and_with_the_hole_e": [-0.09, -1.25], "species'_gain_of_bader_electrons_with_the_hole": 0.72, "correction_for_the_hole's_images_already_included_eV": -0.01}}, {"line": "C 1s", "atom": "C5", "which_is": "C in benzaldehyde, bonded to H and 2 C", "atoms_like_it_with_itself": 3, "bond_lengths_ang": {"H": [1.09], "C": [1.37, 1.43]}, "height_over_the_clean_face's_outermost_heavy_atom_ang": 2.7, "binding_energy_eV": {"r²SCAN": 284.72, "RPBE": 284.62, "PBEsol": 284.69}, "shifts": [{"from": "free benzaldehyde's C bonded to H and 2 C (the mean of 3 such atoms, at 290.76 eV in r²SCAN, which lie from 290.73 to 290.79)", "eV": {"r²SCAN": -3.33, "RPBE": -3.4, "PBEsol": -3.24}, "initial-state_part_in_r²SCAN_eV": -0.83, "final-state_part_in_r²SCAN_eV": -2.5}], "in_r²SCAN": {"bader_charge_without_and_with_the_hole_e": [-0.11, -1.26], "species'_gain_of_bader_electrons_with_the_hole": 0.77, "range_of_the_like_atoms'_initial-state_shifts_from_this_one_eV": [-0.11, 0.24], "correction_for_the_hole's_images_already_included_eV": -0.01}}, {"line": "Ti 2p3/2", "atom": "Ti6", "which_is": "surface Ti bonded to 5 N, and to 2 C of the species", "atoms_like_it_with_itself": 1, "bond_lengths_ang": {"N": [2.08, 2.09, 2.11, 2.15, 2.16], "species C": [2.54, 2.6]}, "height_over_the_clean_face's_outermost_heavy_atom_ang": -0.1, "binding_energy_eV": {"r²SCAN": 454.92, "RPBE": 454.9, "PBEsol": 454.89}, "shifts": [{"from": "the substrate's own line", "eV": {"r²SCAN": 0.19, "RPBE": 0.14, "PBEsol": 0.14}, "initial-state_part_in_r²SCAN_eV": 0.25, "final-state_part_in_r²SCAN_eV": -0.06}], "in_r²SCAN": {"bader_charge_without_and_with_the_hole_e": [1.84, 1.47], "correction_for_the_hole's_images_already_included_eV": 0.0}}, {"line": "Ti 2p3/2", "atom": "Ti7", "which_is": "surface Ti bonded to 5 N, and to C of the species", "atoms_like_it_with_itself": 2, "bond_lengths_ang": {"N": [2.05, 2.09, 2.11, 2.12, 2.13], "species C": [2.62]}, "height_over_the_clean_face's_outermost_heavy_atom_ang": -0.1, "binding_energy_eV": {"r²SCAN": 454.89, "RPBE": 454.87, "PBEsol": 454.87}, "shifts": [{"from": "the substrate's own line", "eV": {"r²SCAN": 0.16, "RPBE": 0.12, "PBEsol": 0.11}, "initial-state_part_in_r²SCAN_eV": 0.25, "final-state_part_in_r²SCAN_eV": -0.09}], "in_r²SCAN": {"bader_charge_without_and_with_the_hole_e": [1.85, 1.47], "range_of_the_like_atoms'_initial-state_shifts_from_this_one_eV": [0.0, 0.06], "correction_for_the_hole's_images_already_included_eV": 0.0}}, {"line": "Ti 2p3/2", "atom": "Ti8", "which_is": "surface Ti bonded to 5 N, and to O of the species", "atoms_like_it_with_itself": 1, "bond_lengths_ang": {"N": [2.1, 2.12, 2.14, 2.15, 2.25], "species O": [1.95]}, "height_over_the_clean_face's_outermost_heavy_atom_ang": 0.1, "binding_energy_eV": {"r²SCAN": 455.46, "RPBE": 455.38, "PBEsol": 455.36}, "shifts": [{"from": "the substrate's own line", "eV": {"r²SCAN": 0.73, "RPBE": 0.62, "PBEsol": 0.6}, "initial-state_part_in_r²SCAN_eV": 0.78, "final-state_part_in_r²SCAN_eV": -0.05}], "in_r²SCAN": {"bader_charge_without_and_with_the_hole_e": [2.0, 1.63], "correction_for_the_hole's_images_already_included_eV": 0.0}}], "agreement_of_the_functionals": {"shifts_whose_sign_they_agree_on": 8, "shifts_whose_sign_they_disagree_on": 0, "their_mean_span": "0.14 eV, or 6% of the shifts' mean size"}, "clean_face's_top_atoms'_binding_energies_in_r²SCAN_eV": ["Ti bonded to 5 N, 0.2 Å deep: 454.80", "Ti bonded to 6 N, 2.2 Å deep: 454.55"], "structure": {"about": "In Å, with z along the outward normal. The atoms with lines are numbered, and the rest of the species and the slab's nearest atoms follow.", "cell_ang": [[10.77, 0.0, 0.0], [0.0, 10.77, 0.0], [0.0, 0.0, 20.0]], "atoms": ["O1 0.00 0.00 0.00", "C2 -0.94 0.93 0.23", "C3 -5.20 0.56 0.51", "C4 -2.31 0.74 0.42", "C5 -4.53 1.81 0.70", "Ti6 -1.91 1.41 -2.06", "Ti7 -3.54 -1.08 -2.09", "Ti8 0.55 -0.26 -1.86", "C -3.00 -0.54 0.41", "C -4.38 -0.59 0.50", "C -3.16 1.90 0.67", "H -0.56 1.93 0.45", "H -2.41 -1.44 0.52", "H -4.86 -1.57 0.59", "H -6.25 0.47 0.76", "H -5.11 2.69 0.93", "H -2.67 2.85 0.85", "N -3.54 -1.09 -4.15", "N -1.88 1.40 -4.14", "N -3.96 0.98 -2.13", "N -1.49 -0.69 -2.14", "N -2.29 3.48 -2.02", "N -3.13 -3.16 -2.01", "N 1.00 -2.33 -2.00", "N -5.63 -1.52 -2.04", "N 0.21 1.84 -2.10", "N 2.66 0.16 -2.00", "N 0.60 -0.26 -4.11", "Ti -5.98 0.57 -2.06", "Ti -3.14 -3.15 -4.16", "Ti -5.62 -1.48 -4.15", "Ti -4.36 3.05 -2.13", "Ti -3.95 0.98 -4.18", "Ti -2.30 3.46 -4.16", "Ti -1.47 -0.66 -4.17", "Ti -5.20 -3.57 -2.16", "Ti -1.06 -2.75 -2.17", "Ti 0.19 1.78 -4.17", "Ti -0.22 3.90 -2.17", "Ti 3.07 -1.90 -2.15", "Ti 2.27 2.22 -2.16"]}, "run_times": ["the ground state of a slab in VASP, in PBEsol and then RPBE and then r²SCAN (118 atoms): 2,973 s on 16 vCPUs (AMD EPYC).", "a core hole of a slab in VASP, in PBEsol and then RPBE and then r²SCAN, 8 runs (118 atoms): 1,885 to 5,492 s each on 16 vCPUs (AMD EPYC, Intel Xeon)."]}